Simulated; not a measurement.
{"material": "amorphous Sc₀.₉Sr₀.₁O₁.₄₅ on 4H-SiC", "family": "amorphous insulators on GaN and silicon carbide", "design": {"channel": "4H-SiC", "host": "Sc", "guest": "Sr", "share": 0.1, "nitrogen": 0}, "what": "one cell of amorphous Sc₀.₉Sr₀.₁O₁.₄₅", "formula": "Sc38Sr4O61", "method": "Quenched from the melt with the learned potential PET-MAD, which also gave the vibrations, and relaxed with its cell in r²SCAN (our DFT code). The gap with vibrations is from one snapshot, so its difference from the gap at rest is noisy. A gap is at Γ. It passes over one filled level for every 20 anions, and up to as many empty ones that are spread over fewer than ten atoms. Our DFT code is version 0.2.0, and VASP is version 6.6.1, in our patched build r10. PET-MAD gives forces in two ways, as the gradient of its energy and by a quicker direct prediction, which needn't agree with it. This cell was quenched with the gradient, and the glasses in the method's own check against measurements with the direct forces. The optical permittivity is from r²SCAN in VASP.", "check_against_measurements": {"summary": "Barriers for holes were compared with 18 photoemission values from three groups, mostly of simple oxides on GaN. A change of insulator within one group's values was 0.63 eV off, against 1.03 eV for predicting no change, but among the metal oxides alone it was hardly better than predicting no change. Barriers for electrons failed the same check (1.6 eV off, no better than no change), and oxynitrides, the interface's own dipole and the other properties are unchecked.", "properties": {"barrier for holes": {"bar": "missed, with an error in a change of 0.63 eV, where 0.5 was allowed and predicting no change gives 1.03", "least_change_taken_as_resolved": "0.65 eV"}}, "failed": {"barrier for electrons": "an error in a change of 1.63 eV, against a bar of 0.50 and 1.60 for predicting no change"}}, "known_limit": "Against 12 measured cases on GaN and SiC, ten of this method's conduction edges were within about 0.8 eV, as often high as low. MgO's was about 3 eV too low, and that of an oxide of Al and Ti 1.5 eV too high. So a change in the barrier for electrons between insulators was no better than predicting none.", "caveats": ["By our own rule, a cell is partly crystallised if its cations' strongest Bragg peak is over half a perfect crystal's. Glassy ones have 0.15 to 0.4 of it, and some lie between.", "The hybrid's gaps of these glasses can miss those of real films by about 2 eV either way. Silica's is 9.9 eV against a measured 8.9 (Afanas'ev and Stesmans, 2000), and MgO's barriers on GaN are 2.3 eV for holes and 0.1 for electrons, against a measured 1.2 and 2.8 (Supardan and colleagues, 2019)."], "quench_ps": 13.8, "partly_crystallised": false, "density_g_cm3": 3.749, "optical_permittivity_zz": 4.096, "gap_ev": {"r2scan": 4.312, "hse06": 5.5, "dielectric_dependent_pbe0": 6.205, "dielectric_dependent_pbe0_with_vibrations": 6.036}, "cations": {"Sc": {"anions_around": 5.632, "median_bond_angstrom": 2.094}, "Sr": {"anions_around": 7.5, "median_bond_angstrom": 2.547}}, "largest_force_left_ev_angstrom": 0.052, "structure_from_learned_potential": {"lattice_angstrom": [[11.106, 0.0, 0.0], [0.0, 11.106, 0.0], [0.0, 0.0, 11.106]], "sites_fractional": [["Sc", 0.7833, 0.0113, 0.6015], ["O", 0.1026, 0.3608, 0.0268], ["Sc", 0.9283, 0.6389, 0.2299], ["Sc", 0.9042, 0.0701, 0.9179], ["Sc", 0.1587, 0.4218, 0.1996], ["Sc", 0.821, 0.757, 0.4706], ["O", 0.3472, 0.2658, 0.4501], ["O", 0.7742, 0.9852, 0.0218], ["O", 0.4836, 0.57, 0.3555], ["O", 0.4131, 0.7247, 0.1172], ["O", 0.534, 0.1026, 0.4402], ["O", 0.4677, 0.4705, 0.9564], ["Sc", 0.5956, 0.9454, 0.3432], ["O", 0.8329, 0.238, 0.248], ["Sc", 0.165, 0.5622, 0.7181], ["O", 0.0712, 0.5177, 0.5446], ["O", 0.4296, 0.9986, 0.1996], ["Sc", 0.1427, 0.9808, 0.7984], ["O", 0.289, 0.9912, 0.4028], ["Sc", 0.4126, 0.6816, 0.4952], ["Sc", 0.2216, 0.3143, 0.8563], ["Sc", 0.8482, 0.048, 0.1981], ["Sr", 0.2086, 0.0993, 0.0887], ["O", 0.4851, 0.8054, 0.3605], ["O", 0.999, 0.63, 0.7644], ["O", 0.5674, 0.6252, 0.5853], ["Sc", 0.6189, 0.5651, 0.9329], ["O", 0.6491, 0.8535, 0.1801], ["O", 0.2974, 0.5672, 0.5924], ["Sc", 0.8904, 0.7732, 0.7531], ["Sr", 0.4565, 0.4838, 0.7262], ["Sc", 0.9095, 0.5152, 0.6203], ["O", 0.1853, 0.9236, 0.6402], ["Sc", 0.6972, 0.2915, 0.8904], ["Sc", 0.3829, 0.8128, 0.9548], ["Sc", 0.5894, 0.7597, 0.7128], ["O", 0.1008, 0.1534, 0.8334], ["O", 0.5661, 0.365, 0.5458], ["O", 0.9077, 0.8791, 0.6012], ["Sc", 0.5606, 0.6971, 0.2287], ["Sc", 0.1015, 0.8196, 0.0294], ["O", 0.8045, 0.6678, 0.6225], ["Sc", 0.327, 0.563, 0.0131], ["O", 0.2548, 0.7483, 0.4087], ["O", 0.7467, 0.7276, 0.8672], ["Sc", 0.6434, 0.5176, 0.4545], ["O", 0.8989, 0.4712, 0.1443], ["O", 0.6579, 0.3853, 0.042], ["O", 0.1714, 0.8892, 0.1767], ["O", 0.6728, 0.4532, 0.8066], ["Sc", 0.96, 0.2118, 0.389], ["Sc", 0.2072, 0.361, 0.5411], ["O", 0.2196, 0.7049, 0.968], ["O", 0.7845, 0.1827, 0.4986], ["O", 0.4464, 0.2513, 0.2217], ["Sr", 0.9489, 0.4762, 0.9139], ["Sr", 0.0825, 0.9097, 0.4442], ["Sc", 0.145, 0.6095, 0.4066], ["O", 0.2343, 0.4496, 0.3729], ["O", 0.5793, 0.1664, 0.9679], ["O", 0.6606, 0.935, 0.7136], ["Sc", 0.9558, 0.2804, 0.1109], ["Sc", 0.5502, 0.0533, 0.8043], ["O", 0.3239, 0.3105, 0.6849], ["O", 0.332, 0.2327, 0.9687], ["O", 0.7235, 0.9058, 0.4538], ["O", 0.0986, 0.3894, 0.7345], ["O", 0.9832, 0.0969, 0.0839], ["O", 0.7435, 0.6318, 0.3309], ["Sc", 0.4663, 0.3098, 0.0496], ["O", 0.7993, 0.4384, 0.5024], ["Sc", 0.4569, 0.2241, 0.5967], ["Sc", 0.3891, 0.1263, 0.3368], ["O", 0.0766, 0.2709, 0.2581], ["Sc", 0.41, 0.4056, 0.3219], ["O", 0.8628, 0.2542, 0.9498], ["Sc", 0.6709, 0.221, 0.3525], ["O", 0.6234, 0.3893, 0.3105], ["O", 0.6697, 0.0802, 0.238], ["O", 0.4135, 0.0692, 0.689], ["Sc", 0.7267, 0.3128, 0.619], ["O", 0.5167, 0.9307, 0.9384], ["O", 0.0996, 0.5881, 0.2283], ["Sc", 0.3224, 0.8539, 0.267], ["O", 0.869, 0.3642, 0.7197], ["O", 0.8724, 0.1025, 0.737], ["O", 0.6775, 0.626, 0.096], ["O", 0.2417, 0.9363, 0.9374], ["Sc", 0.7596, 0.7985, 0.0357], ["O", 0.9952, 0.8992, 0.8756], ["O", 0.2591, 0.4966, 0.8567], ["Sc", 0.3447, 0.9505, 0.5759], ["O", 0.0685, 0.2353, 0.5353], ["O", 0.9781, 0.7162, 0.3908], ["Sc", 0.9968, 0.2359, 0.7028], ["O", 0.4905, 0.6886, 0.8532], ["O", 0.9465, 0.0422, 0.3454], ["O", 0.3332, 0.4448, 0.152], ["Sc", 0.7252, 0.4629, 0.1816], ["O", 0.6169, 0.2091, 0.7281], ["O", 0.4383, 0.8122, 0.6247], ["Sc", 0.5802, 0.0202, 0.0825], ["O", 0.9263, 0.7589, 0.096]]}, "structure_after_r2scan": {"lattice_angstrom": [[11.097, -0.164, 0.532], [-0.164, 11.131, -0.244], [0.532, -0.244, 10.916]], "sites_fractional": [["Sc", 0.7632, 0.0214, 0.6148], ["O", 0.1217, 0.3504, 0.0303], ["Sc", 0.935, 0.6296, 0.237], ["Sc", 0.9253, 0.0613, 0.9228], ["Sc", 0.1807, 0.4138, 0.1985], ["Sc", 0.8155, 0.7614, 0.4813], ["O", 0.3571, 0.2705, 0.4435], ["O", 0.7841, 0.9804, 0.0345], ["O", 0.491, 0.5666, 0.3521], ["O", 0.4072, 0.7292, 0.1273], ["O", 0.4954, 0.0745, 0.4638], ["O", 0.495, 0.4585, 0.9354], ["Sc", 0.5949, 0.9442, 0.3566], ["O", 0.8421, 0.231, 0.2629], ["Sc", 0.164, 0.5587, 0.7324], ["O", 0.0678, 0.5096, 0.5575], ["O", 0.436, 0.9885, 0.1976], ["Sc", 0.1873, 0.9979, 0.7895], ["O", 0.2725, 0.9957, 0.394], ["Sc", 0.4037, 0.6758, 0.4962], ["Sc", 0.219, 0.3089, 0.8552], ["Sc", 0.8493, 0.0476, 0.2107], ["Sr", 0.2141, 0.0984, 0.1078], ["O", 0.47, 0.8121, 0.3741], ["O", 0.9973, 0.629, 0.7763], ["O", 0.5733, 0.6453, 0.5673], ["Sc", 0.6455, 0.5679, 0.8976], ["O", 0.6517, 0.8539, 0.1908], ["O", 0.2974, 0.5524, 0.595], ["Sc", 0.9044, 0.7803, 0.7568], ["Sr", 0.4573, 0.4819, 0.7147], ["Sc", 0.8945, 0.5161, 0.6333], ["O", 0.1816, 0.9192, 0.6309], ["Sc", 0.7384, 0.2641, 0.88], ["Sc", 0.3811, 0.8228, 0.9712], ["Sc", 0.5624, 0.7786, 0.7093], ["O", 0.0956, 0.1492, 0.8266], ["O", 0.5712, 0.35, 0.5172], ["O", 0.8901, 0.8931, 0.6106], ["Sc", 0.5477, 0.7002, 0.2272], ["Sc", 0.1061, 0.8205, 0.0193], ["O", 0.8185, 0.673, 0.6283], ["Sc", 0.3555, 0.5703, 0.9953], ["O", 0.2488, 0.7424, 0.417], ["O", 0.7576, 0.7361, 0.8739], ["Sc", 0.6483, 0.5205, 0.4444], ["O", 0.8958, 0.4631, 0.1528], ["O", 0.7315, 0.4275, 0.9733], ["O", 0.1752, 0.8806, 0.1742], ["O", 0.6748, 0.4876, 0.7334], ["Sc", 0.9593, 0.2119, 0.4018], ["Sc", 0.2095, 0.3626, 0.5395], ["O", 0.2291, 0.7031, 0.964], ["O", 0.7773, 0.1835, 0.5103], ["O", 0.3841, 0.2407, 0.1969], ["Sr", 0.9563, 0.4761, 0.9321], ["Sr", 0.0727, 0.9138, 0.4514], ["Sc", 0.1349, 0.6041, 0.4118], ["O", 0.2421, 0.4506, 0.3717], ["O", 0.5942, 0.1783, 0.9815], ["O", 0.6165, 0.9553, 0.7107], ["Sc", 0.9676, 0.2789, 0.1219], ["Sc", 0.5026, 0.0788, 0.8234], ["O", 0.3148, 0.3096, 0.6787], ["O", 0.3495, 0.2097, 0.9304], ["O", 0.7184, 0.9077, 0.4604], ["O", 0.0931, 0.3866, 0.7542], ["O", 0.9922, 0.0922, 0.0912], ["O", 0.7514, 0.6273, 0.3238], ["Sc", 0.4557, 0.3046, 0.0302], ["O", 0.802, 0.4377, 0.4936], ["Sc", 0.447, 0.2139, 0.5941], ["Sc", 0.3875, 0.1194, 0.331], ["O", 0.0812, 0.2717, 0.264], ["Sc", 0.4137, 0.3991, 0.3101], ["O", 0.885, 0.2469, 0.9638], ["Sc", 0.682, 0.2389, 0.3634], ["O", 0.615, 0.3746, 0.2706], ["O", 0.6596, 0.0904, 0.2553], ["O", 0.369, 0.0636, 0.7016], ["Sc", 0.7093, 0.3304, 0.6256], ["O", 0.5127, 0.946, 0.9438], ["O", 0.1024, 0.5689, 0.2338], ["Sc", 0.3147, 0.8487, 0.268], ["O", 0.8554, 0.3554, 0.7332], ["O", 0.8412, 0.1143, 0.7669], ["O", 0.6637, 0.6303, 0.0878], ["O", 0.2497, 0.9403, 0.9403], ["Sc", 0.7721, 0.7911, 0.0475], ["O", 0.0125, 0.9007, 0.8719], ["O", 0.2691, 0.4905, 0.8579], ["Sc", 0.348, 0.9434, 0.5564], ["O", 0.0671, 0.2338, 0.542], ["O", 0.9777, 0.7141, 0.3984], ["Sc", 0.99, 0.2356, 0.714], ["O", 0.4852, 0.6881, 0.8625], ["O", 0.9468, 0.0418, 0.3506], ["O", 0.3564, 0.4552, 0.1372], ["Sc", 0.7206, 0.4748, 0.1525], ["O", 0.588, 0.2192, 0.7277], ["O", 0.4107, 0.8043, 0.6378], ["Sc", 0.595, 0.0206, 0.0849], ["O", 0.9347, 0.7418, 0.0956]]}, "run_times": ["r²SCAN and HSE06 on the channel's crystal in our DFT code (8 atoms): 8 s on 16 vCPUs (Intel Xeon).", "melt and quench of the insulator on the channel with PET-MAD, 10 runs (278 atoms): 946 to 2,512 s each on 16 vCPUs (AMD EPYC, Intel Xeon).", "r²SCAN relaxation of the stack in our DFT code, 10 runs (374 atoms): 227 to 465 s each on 16 vCPUs (AMD EPYC, Intel Xeon).", "melt, quench and vibrations of the glass with PET-MAD, on its energy's gradient, 6 runs (103 atoms): 3,755 to 3,875 s each on 4 vCPUs (AMD EPYC).", "r²SCAN relaxation of the glass in our DFT code, 6 runs (103 atoms): 94 to 370 s each on 16 vCPUs (AMD EPYC, Intel Xeon).", "levels of the glass in our DFT code, once with HSE06 and twice with dielectric-dependent PBE0, 6 runs (103 atoms): 201 to 324 s each on 16 vCPUs (AMD EPYC)."]}